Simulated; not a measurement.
{"formula": "MgSiP2", "space_group": "I-42d", "property": "relaxed structure and ground state", "method": {"name": "OFR2", "program": "VASP 6.6.1", "in_general": "The crystal is relaxed with density functional theory in VASP, a plane-wave PAW code, using OFR2, a meta-GGA functional that takes the density's Laplacian in place of the orbitals' kinetic energy, with spin. DFT starts from a learned potential's guess (PET-MAD or PET-OMat) where that lies near the starting structure, and from the starting structure too where the guess goes far. A few collinear magnetic orders are tried wherever a moment survives, and the relaxation keeps the starting symmetry unless such an order lowers it. All this is at 0 K, for perfectly ordered crystals, without zero-point energy, spin–orbit coupling, a Hubbard U or long-range dispersion forces. VASP gives the energies, forces and stresses, and our own optimiser moves the atoms and the cell, with the stress corrected for the finite cutoff. In our tests 14 of 17 magnets with up to four atoms gave a result, for 4 to 38 core-hours each, and most larger ones hadn't after three hours on 16 CPUs. Its stress missed its energy's slope by enough to move the volumes of elemental H, Mn and Fe by 4 to 5%, and its forces on Zr were noisy by up to 0.08 eV/Å. Two elements that it doesn't take here converged in it to energies that seem too low by over 0.1 eV per atom, and a compound could do the same.", "caveats": ["In our tests this functional took one or more elements, which it isn't run on, to energies that seem too low by over 0.1 eV per atom. A compound could do the same."]}, "structure": {"cell": {"a": 5.697, "c": 10.178}, "sites": [["Mg", "4a", 0, 0, 0], ["Si", "4b", 0, 0, 0.5], ["P", "8d", 0.2907, 0.25, 0.125]], "relaxed_in": "OFR2", "starting_structure": "a calculated one from the Open Quantum Materials Database", "before_relaxation": {"space_group": "I-42d", "cell": {"a": 5.737, "c": 10.253}, "sites": [["Mg", "4a", 0, 0, 0], ["Si", "4b", 0, 0, 0.5], ["P", "8d", 0.2911, 0.25, 0.125]]}}, "values": {"volume_Å3_per_atom": 20.65, "density_g_per_cm3": 2.3, "formation_energy_eV_per_atom": -0.454, "band_gap_eV": 1.41, "least_direct_gap_eV": 1.41, "magnetic_order": "none"}, "notes_on_the_results": {"notes": ["Relaxed MgSiP₂: space group I-42d, 8 atoms in the primitive cell, 20.65 Å³ per atom, 2.30 g/cm³", "Neighbours: Mg has 4 P at 2.53 Å [MgP₄ tetrahedron, angles 105 to 120°]. Si has 4 P at 2.25 Å [SiP₄ tetrahedron]. P has 2 Si at 2.25 Å (116° apart) and 2 Mg at 2.53 Å. The shortest Mg–Mg distance is 3.82 Å, Mg–Si 3.82 Å and Si–Si 3.82 Å.", "Formation energy: −0.454 eV per atom, from hcp Mg (space group P6_3/mmc), Si (space group Fd-3m) and black P (space group Cmce; measured enthalpies usually start from red P or else from white P, which lies higher).", "Magnetism: no moments survive from a start with parallel spins.", "Band gap (OFR2): 1.41 eV, direct, at Γ."]}, "run_times": {"this_calculation": ["VASP, OFR2 single point, 2 runs (8 atoms): 77 s (32 k-points, spin-polarised, light settings) and 80 s (147 k-points) on 4 vCPUs.", "The learned potential PET-OMat, finite-difference Hessian to precondition DFT's relaxation (8 atoms): 11 s on 4 vCPUs (AMD EPYC).", "VASP, OFR2 relaxation (8 atoms, 32 k-points, 3 steps): 1.9 min on 4 vCPUs (Intel Xeon).", "VASP, OFR2 single point with band energies (8 atoms, 75 k-points, bands at 53 k-points): 3.2 min on 4 vCPUs (AMD EPYC).", "Together these used 32 vCPU-minutes."]}}